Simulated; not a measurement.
{"formula": "Ti5CrIr4", "space_group": "P4/mmm", "property": "magnetic moments under pressure", "method": {"name": "r²SCAN, from cells of slightly less and more volume with the shape and atoms relaxed, at 0 K", "program": "dft", "known_error": "In our tests of r²SCAN on three strongly magnetic metals, the net moment's fall with pressure was within 12% of the measured one in two of them, but three times too small in YFe₂, and in 29 crystals whose d ln m/d ln V was 1 or more, another meta-GGA found no magnetic order in half, and typically differed by a factor of two in the rest."}, "notes": ["The values leave out spin–orbit coupling.", "The remaining notes are on the crystal's structure and ground state.", "r²SCAN puts the magnetic metals Cr, Fe and Co too low in energy beside many of their compounds, so one that has been made can seem unstable, most of all where that element is among its competing phases.", "r²SCAN can give a metal moments that are too large, or that the real one lacks, and can choose the wrong order."], "caution": "Some of these results are doubtful; see the notes after them.", "structure": {"cell": {"a": 3.117, "c": 15.115}, "sites": [["Ti", "1a", 0, 0, 0], ["Ti", "2g", 0, 0, 0.2011], ["Ti", "2g", 0, 0, 0.4057], ["Cr", "1d", 0.5, 0.5, 0.5], ["Ir", "2h", 0.5, 0.5, 0.0995], ["Ir", "2h", 0.5, 0.5, 0.2986]], "relaxed_in": "r²SCAN", "starting_structure": "a calculated one from the Alexandria database"}, "values": {"log_moment_slope_with_log_volume": 7.86, "hydrostatic_bulk_modulus_GPa": 209}, "ground_state": {"method": "r²SCAN", "program": "dft", "energy_above_hull_meV_per_atom": 84, "magnetic_order": "antiferromagnetic", "kind_of_order_is_decided_in_this_method": false}, "notes_on_the_results": {"notes": ["With 2% less and more volume (steps of 0.02 in ln V), and the shape and atoms relaxed, in the same magnetic order, the pressure changes by +4.38 and −3.97 GPa, which is a bulk modulus of 209 GPa. Each 1% of volume changes a by 0.40% and c by 0.20%.", "The integral of the spin density's size, which is 0.21 μB per atom, changes by −15.91% when squeezed and by +15.53% when stretched, so d ln m/d ln V is 7.86.", "In this method a strain lowers the structure's energy, so it is mechanically unstable, and these results are for it with its symmetry kept.", "The remaining notes are on the crystal's structure and ground state.", "Started from a learned potential's guess instead, DFT relaxes the crystal into another form, with space group P4/mmm and 14.70 Å³ per atom, which is 26 meV per atom lower, and which the energy above the hull doesn't count.", "The magnetic order is undecided, since the lowest states are too close to rank with confidence."]}, "run_times": {"this_property": ["r²SCAN relaxation in a fixed cell, 7 runs (20 atoms, 288 k-points, spin-polarised): from 92 s (3 steps) to 4.3 min (5 steps) on 16 vCPUs (Intel Xeon), summing to 20 min."]}}